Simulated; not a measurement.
{"formula": "Ca2CdTeO6", "space_group": "P2_1/c", "property": "dielectric response", "method": {"name": "r²SCAN perturbation theory, at 0 K", "program": "dft", "known_error": "In our tests against measurements, in r²SCAN, electronic permittivities of main-group and closed-shell compounds were typically 4% too high (65 crystals), and static ones under 20 were 4% off (85, mostly measured at room temperature)."}, "notes": ["The indices and the reflectance, at normal incidence, hold well below the gap and above the vibrations, and the polarisability is by Clausius and Mossotti's relation. A single permittivity is a mean over directions, and the single index and the reflectance follow from the mean electronic permittivity. The principal indices are listed lowest first, and the birefringence is their spread.", "Tensors have x along a and y in the plane of a and b, and a Born tensor is that of the atom at its site's listed position, with a row for each direction of the field. An element's sites are numbered in the structure's order.", "The listed frequencies are harmonic, at Γ and transverse, with each degenerate set given once. Stability away from Γ wasn't calculated.", "The values leave out spin–orbit coupling.", "The remaining notes are on the crystal's structure and ground state.", "The gap in r²SCAN is typically 20 to 30% too narrow, by our tests."], "values": {"static_permittivity": 15.1, "electronic_permittivity": 3.83, "ionic_permittivity": 11.2, "refractive_index": 1.96, "principal_refractive_indices": [1.943, 1.959, 1.965], "birefringence": 0.022, "reflectance_below_the_gap": 0.105, "electronic_polarisability_Å3_per_formula_unit": 14.8, "static_permittivity_tensor": [[13.3, 0, -1.3], [0, 12.6, 0], [-1.3, 0, 19.3]], "electronic_permittivity_tensor": [[3.83, 0, 0.02], [0, 3.86, 0], [0.02, 0, 3.79]], "born_charges_e": [{"site": "Ca", "mean": 2.43, "tensor": [[2.48, 0.08, 0.07], [0.19, 2.48, 0.02], [-0.01, 0.1, 2.34]]}, {"site": "Cd", "mean": 2.58, "tensor": [[2.52, 0.14, -0.17], [-0.09, 2.66, 0.05], [0.2, 0.1, 2.55]]}, {"site": "Te", "mean": 5.0, "tensor": [[5.02, 0.31, 0.52], [-0.23, 5.02, 0.05], [-0.34, -0.16, 4.96]]}, {"site": "O1", "mean": -2.06, "tensor": [[-2.36, 0.41, -0.19], [0.53, -2.1, 0.06], [-0.1, 0.02, -1.73]]}, {"site": "O2", "mean": -2.09, "tensor": [[-1.99, -0.49, -0.24], [-0.41, -2.54, -0.35], [-0.11, -0.3, -1.74]]}, {"site": "O3", "mean": -2.07, "tensor": [[-1.9, 0.08, 0.18], [0.16, -1.68, 0.16], [0.3, 0.19, -2.64]]}], "infrared_active_frequencies_cm-1": [87, 94, 99, 120, 121, 147, 156, 165, 169, 174, 190, 203, 220, 238, 259, 281, 296, 314, 340, 348, 360, 387, 394, 411, 440, 452, 477, 616, 620, 628, 632, 652, 653], "permittivity_that_each_adds": [0.32, 1.57, 0.19, 0.06, 1.19, 0.35, 0.0, 0.42, 0.45, 1.37, 0.0, 1.44, 0.15, 0.54, 0.05, 0.05, 0.0, 0.01, 0.01, 0.09, 0.06, 0.59, 0.59, 0.8, 0.09, 0.04, 0.05, 0.14, 0.27, 0.13, 0.01, 0.16, 0.01], "other_optical_frequencies_cm-1": [122, 131, 145, 190, 191, 213, 220, 251, 258, 262, 283, 300, 403, 417, 435, 451, 456, 465, 552, 560, 568, 667, 702, 707], "highest_polar_longitudinal_frequency_cm-1": 728}, "structure": {"cell": {"a": 5.541, "b": 5.798, "c": 9.644, "beta": 124.38}, "sites": [["Ca", "4e", 0.2279, 0.058, 0.7452], ["Cd", "2a", 0, 0, 0], ["Te", "2d", 0.5, 0, 0.5], ["O", "4e", 0.1656, 0.1772, 0.4503], ["O", "4e", 0.2608, 0.7247, 0.4296], ["O", "4e", 0.3885, 0.0547, 0.2733]], "relaxed_in": "r²SCAN", "starting_structure": "a calculated one from the Open Quantum Materials Database"}, "ground_state": {"method": "r²SCAN", "program": "dft", "energy_above_hull_meV_per_atom": 0, "magnetic_order": "none"}, "notes_on_the_results": {"notes": ["Of the 11.2 that the ions add to the mean permittivity, 1.57 comes from the vibration at 94 cm⁻¹ (kinetic energy 47% Cd, 26% Te and 25% O), 1.44 from that at 203 cm⁻¹ (56% Ca, 34% O and 10% Te) and 1.37 from that at 174 cm⁻¹ (53% Ca, 17% Cd, 16% O and 14% Te). The lowest vibration that adds 0.1 or more is at 87 cm⁻¹ (42% Te, 33% O and 18% Ca), and adds 0.32. The polar vibrations' mean frequency, weighted by what each adds and taken over inverse squares, is 152 cm⁻¹.", "The lowest optical vibration's kinetic energy is 42% Te, 33% O and 18% Ca, and the highest one's 100% O.", "The structure's symmetry forbids piezoelectricity."]}, "run_times": {"this_property": ["r²SCAN DFPT Γ-point phonons, permittivity and Born charges with their ground state (20 atoms, 60 k-points, further k-points of its own for the field's response): 67 s on 16 vCPUs (AMD EPYC)."]}}